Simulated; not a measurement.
{"formula": "Hf5ZrN4", "space_group": "C2/m", "property": "plasma frequency and Fermi velocity", "method": {"name": "r²SCAN", "program": "The DFT code and BoltzTraP2 26.3.1", "known_error": "In our tests on 28 metals, its plasma frequencies missed the measured ones by 13% in the median and were mostly too high, most of all in the magnets Fe and FeSn, at 1.7 and 2.6 times the measured."}, "notes": ["BoltzTraP2 interpolated the bands from 1102 irreducible k-points. The sums over the Fermi surface are at 300 K, without spin–orbit coupling. The plasma frequency is Drude's, unscreened. All electrons are taken to have one mean free path λ, which isn't calculated. Correlations that make electrons heavier are left out."], "structure": {"cell": {"a": 13.781, "b": 3.229, "c": 6.48, "beta": 103.81}, "sites": [["Hf", "2a", 0, 0, 0], ["Hf", "4i", 0.3296, 0, 0.1755], ["Hf", "4i", 0.3351, 0, 0.6572], ["Zr", "2c", 0, 0, 0.5], ["N", "4i", 0.1681, 0, 0.5821], ["N", "4i", 0.4963, 0, 0.2441]], "relaxed_in": "r²SCAN", "starting_structure": "a calculated one from the Alexandria database"}, "values": {"plasma_frequency_eV": 3.53, "rms_fermi_velocity_1e5_m_per_s": 3.97, "resistivity_times_mean_free_path_1e-16_ohm_m2": 16.6, "lowest_plasma_frequency_eV": 2.65, "highest_plasma_frequency_eV": 4.21, "resistivity_times_mean_free_path_along_best_axis_1e-16_ohm_m2": 11.4, "resistivity_times_mean_free_path_along_worst_axis_1e-16_ohm_m2": 28.2}, "ground_state": {"method": "r²SCAN", "program": "dft", "energy_above_hull_meV_per_atom": 76, "magnetic_order": "none"}, "notes_on_the_results": {"notes": ["The plasma frequency is 4.21 eV along b, 3.56 at 9° from c and 2.65 at 9° from the normal to the bc plane, with a root mean square of 3.53. On their own k-mesh, these sums have 0.42 states per eV and atom at the Fermi level.", "The resistivity times λ is 11.4 × 10⁻¹⁶ Ω m² along b, 17.3 at 11° from c and 28.2 at 11° from the normal to the bc plane, with a harmonic mean of 16.6."]}, "run_times": {"this_property": ["r²SCAN single point with band energies, 5 runs (10 atoms, 288 k-points): from 16 s (bands at 144 k-points) to 32 s (bands at 1,102 k-points) on 16 vCPUs (AMD EPYC), summing to 1.8 min.", "BoltzTraP2, band interpolation and Boltzmann transport, 3 runs (10 atoms): from 3 s (4 bands, 144 irreducible k-points) to 7 s (5 bands, 1,102 irreducible k-points) on 4 vCPUs (AMD EPYC), summing to 14 s.", "Together these used 29 vCPU-minutes."]}}